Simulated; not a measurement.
{"formula": "MgHf4Co5", "space_group": "P4/mmm", "property": "plasma frequency and Fermi velocity", "method": {"name": "r²SCAN", "program": "The DFT code and BoltzTraP2 26.3.1", "known_error": "In our tests on 28 metals, its plasma frequencies missed the measured ones by 13% in the median and were mostly too high, most of all in the magnets Fe and FeSn, at 1.7 and 2.6 times the measured."}, "notes": ["BoltzTraP2 interpolated the bands from 3165 irreducible k-points. The sums over the Fermi surface are at 300 K, without spin–orbit coupling. The plasma frequency is Drude's, unscreened. All electrons are taken to have one mean free path λ, which isn't calculated. Correlations that make electrons heavier are left out.", "These are the figures of the magnetic order that is given, and can change much with that order.", "The remaining notes are on the crystal's structure and ground state.", "r²SCAN puts the magnetic metals Cr, Fe and Co too low in energy beside many of their compounds, so one that has been made can seem unstable, most of all where that element is among its competing phases.", "r²SCAN can give a metal moments that are too large, or that the real one lacks, and can choose the wrong order."], "caution": "The crystal's structure or ground state is in some doubt; see the notes after the results.", "structure": {"cell": {"a": 3.164, "c": 15.585}, "sites": [["Mg", "1a", 0, 0, 0], ["Hf", "2g", 0, 0, 0.1938], ["Hf", "2g", 0, 0, 0.3979], ["Co", "1d", 0.5, 0.5, 0.5], ["Co", "2h", 0.5, 0.5, 0.1037], ["Co", "2h", 0.5, 0.5, 0.298]], "relaxed_in": "r²SCAN", "starting_structure": "a calculated one from the Alexandria database"}, "values": {"plasma_frequency_eV": 3.01, "rms_fermi_velocity_1e5_m_per_s": 4.37, "resistivity_times_mean_free_path_1e-16_ohm_m2": 25.5, "lowest_plasma_frequency_eV": 0.96, "highest_plasma_frequency_eV": 3.62, "resistivity_times_mean_free_path_along_best_axis_1e-16_ohm_m2": 17.7, "resistivity_times_mean_free_path_along_worst_axis_1e-16_ohm_m2": 220}, "ground_state": {"method": "r²SCAN", "program": "dft", "energy_above_hull_meV_per_atom": 28, "magnetic_order": "antiferromagnetic", "kind_of_order_is_decided_in_this_method": false}, "notes_on_the_results": {"notes": ["The plasma frequency is 3.62 eV in the ab plane and 0.96 along c, with a root mean square of 3.01. On their own k-mesh, these sums have 0.28 states per eV and atom at the Fermi level.", "The resistivity times λ is 17.7 × 10⁻¹⁶ Ω m² in the ab plane and 220 along c, with a harmonic mean of 25.5.", "The remaining notes are on the crystal's structure and ground state.", "The magnetic order is undecided, since the lowest states are too close to rank with confidence."]}, "run_times": {"this_property": ["r²SCAN single point with band energies, 22 runs (20 atoms, 288 k-points, spin-polarised): from 56 s (bands at 108 k-points) to 3.7 min (bands at 240 k-points) on 16 vCPUs, summing to 49 min.", "BoltzTraP2, band interpolation and Boltzmann transport, 4 runs (20 atoms): from 4 s (16 bands, 42 irreducible k-points) to 18 s (20 bands, 1,221 irreducible k-points) on 4 vCPUs (Intel Xeon), summing to 33 s.", "BoltzTraP2, band interpolation and Boltzmann transport (20 atoms, 20 bands, 3,165 irreducible k-points): 81 s on 32 vCPUs (AMD EPYC).", "Together these used 14 vCPU-hours."]}}